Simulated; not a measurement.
{"series": "Single impacts of an atom at 5 eV on a free sheet of graphene, along the normal, aimed at point 1 of an evenly scattered sequence", "what_changes": "the projectile", "about": "These values are gathered from the members' own records, and the series may have further members that aren't given here. A pair of members is compared in the methods that have both. The methods disagree on it if two put it in opposite orders, each by more than any stated margin, and it's otherwise too close to tell if one is within that margin. Signs are counted likewise. A percentage is null where the mean size is within the margin. Agreement between methods doesn't show that they're right.", "quantities": [{"quantity": "the greatest kinetic energy of any of the slab's atoms, in eV", "methods_and_checks": ["Each value is from one trajectory of a neutral atom into a slab at rest, by Born–Oppenheimer dynamics in VASP in the functional that is named. It hasn't been checked against measurements."], "members": [{"member": "H", "note": "Its own record lists a doubt.", "r²SCAN": 0.2}, {"member": "Cl", "note": "Its own record lists a doubt.", "r²SCAN": 0.44}]}, {"quantity": "the potential energy at the step with the greatest force on the projectile, in eV", "methods_and_checks": ["Single points in VASP on structures from one r²SCAN trajectory for each member, counted from the slab at rest and the projectile far away. All the methods share those structures, and what an impact leaves is partly chance, so their agreement doesn't make a jump between members a trend. No such energy has been checked against a measurement."], "members": [{"member": "H", "note": "Its own record lists a doubt.", "r²SCAN": 3.4, "r²SCAN+rVV10": 3.38, "PBEsol": 3.01, "RPBE": 3.52}, {"member": "Cl", "note": "Its own record lists a doubt.", "r²SCAN": 3.12, "r²SCAN+rVV10": 2.96, "PBEsol": 2.39, "RPBE": 3.33}], "agreement": {"margin": 0.2, "all methods": {"on_each_member's_sign": {"agree": 2, "disagree": 0}, "on_each_pair's_order": {"agree": 0, "disagree": 0, "too_close_to_tell": 1}}, "r²SCAN+rVV10 against r²SCAN": {"on_each_member's_sign": {"agree": 2, "disagree": 0}, "on_each_pair's_order": {"agree": 1, "disagree": 0}, "mean_difference": -0.09, "mean_absolute_difference_as_percent_of_the_mean_size": 2.8, "mean_absolute_difference_in_changes_between_members_as_percent_of_their_mean_size": 50.0}, "PBEsol against r²SCAN": {"on_each_member's_sign": {"agree": 2, "disagree": 0}, "on_each_pair's_order": {"agree": 1, "disagree": 0}, "mean_difference": -0.56, "mean_absolute_difference_as_percent_of_the_mean_size": 17.2, "mean_absolute_difference_in_changes_between_members_as_percent_of_their_mean_size": 121.4}, "RPBE against r²SCAN": {"on_each_member's_sign": {"agree": 2, "disagree": 0}, "on_each_pair's_order": {"agree": 0, "disagree": 0, "too_close_to_tell": 1}, "mean_difference": 0.165, "mean_absolute_difference_as_percent_of_the_mean_size": 5.1, "mean_absolute_difference_in_changes_between_members_as_percent_of_their_mean_size": 32.1}}}]}